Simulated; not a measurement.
{"formula": "NiPd5Pt6", "space_group": "Immm", "property": "band gap", "method": {"name": "HSE06, without phonons or spin–orbit coupling", "program": "dft", "known_error": "In our tests HSE06 closed several narrow gaps, of up to 0.3 eV, and an optical one of 0.75 eV. A zero can also be false where the real crystal has a lower symmetry."}, "notes": ["The remaining notes are on the crystal's structure and ground state.", "r²SCAN can give a metal moments that are too large, or that the real one lacks, and can choose the wrong order."], "caution": "The crystal's structure or ground state is in some doubt; see the notes after the results.", "values": {"band_gap_eV": 0.0}, "structure": {"cell": {"a": 3.882, "b": 7.824, "c": 11.711}, "sites": [["Ni", "2a", 0, 0, 0], ["Pd", "2d", 0.5, 0, 0.5], ["Pd", "4i", 0, 0, 0.3358], ["Pd", "4j", 0.5, 0, 0.1657], ["Pt", "4h", 0, 0.2594, 0.5], ["Pt", "8l", 0, 0.2459, 0.1647]], "relaxed_in": "r²SCAN", "starting_structure": "a calculated one from the Alexandria database"}, "ground_state": {"method": "r²SCAN", "program": "dft", "energy_above_hull_meV_per_atom": 17, "band_gap_eV": 0.0, "band_gap_with_spin_orbit_eV": 0.0, "magnetic_order": "ferromagnetic", "kind_of_order_is_decided_in_this_method": false}, "notes_on_the_results": {"notes": ["Neither spin has a gap at the Fermi level in HSE06.", "The remaining notes are on the crystal's structure and ground state.", "A distortion to a lower symmetry shifts atoms by up to 0.01 Å, which is averaged out in the structure that is given."]}, "run_times": {"this_property": ["HSE06 single point with band energies (12 atoms, 108 k-points, bands at 15 k-points, spin-polarised): 3.1 min on 16 vCPUs (Intel Xeon).", "HSE06 single point (12 atoms, 108 k-points, spin-polarised): 3.0 min on 16 vCPUs (AMD EPYC).", "Together these used 97 vCPU-minutes."]}}